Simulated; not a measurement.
{"formula": "Ni2PtSi4", "space_group": "R-3m", "property": "Bader charges", "method": {"name": "r²SCAN, with Bader's analysis of the density", "program": "our DFT code", "known_error": "In our tests on over 100 crystals, our DFT code's and VASP's mean charges of an element differed by 0.01 e in the median, and by about 0.3 e at most, in perchlorates, where our DFT code's match a calculation with all the electrons."}, "notes": ["Sites are numbered by element in the order of the structure's list, and are given only where an element's atoms differ by 0.05 e or more.", "A Bader charge is not an oxidation state: in a salt it's usually smaller, and in an alloy it also counts how the atoms share the space.", "Our own script averages the atoms' charges, and gives any maximum of the density on a bond between two like atoms of a non-metal or metalloid to those atoms.", "Electrons between the atoms, as in an electride, count as an atom's unless the density has a maximum there.", "The values leave out spin–orbit coupling."], "structure": {"cell": {"a": 3.668, "c": 24.449}, "sites": [["Ni", "6c", 0, 0, 0.1029], ["Pt", "3a", 0, 0, 0], ["Si", "6c", 0, 0, 0.1964], ["Si", "6c", 0, 0, 0.3911]], "relaxed_in": "r²SCAN", "starting_structure": "a calculated one from the Alexandria database"}, "values": {"mean_charges_e": {"Ni": -0.84, "Pt": -1.02, "Si": 0.68}, "charges_of_unlike_sites_e": {"Si1": 0.6, "Si2": 0.75}, "mean_basin_volumes_Å3": {"Ni": 12.8, "Pt": 20.6, "Si": 12.2}}, "ground_state": {"method": "r²SCAN", "program": "our DFT code", "energy_above_hull_meV_per_atom": 2, "magnetic_order": "none"}, "run_times": {"this_property": ["Our DFT code, r²SCAN single point with Bader charges (7 atoms, 968 k-points): 26 s on 4 vCPUs (AMD EPYC)."]}}